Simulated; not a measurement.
{"formula": "Ba2P2TeO9", "space_group": "P-1", "property": "point defect", "of": {"defect": "Ba on Te's site"}, "method": {"name": "HSE06 supercell at one k-point, with the atoms held where r²SCAN left them after a search in PBEsol, and corrected for its size", "program": "VASP 6.6.1, with our DFT code for the band gap and the permittivities, and pydefect 0.10.1 for the correction", "known_error": "This sort of defect wasn't checked systematically, but donors' levels deeper than 0.1 eV were 0.3 eV from measured ones on average, and anion vacancies' 0.5 eV; it binds localised holes less deeply than our study in r²SCAN, by up to 2 eV in the widest gaps."}, "notes": ["Charges from +2 to −2 were calculated, in a supercell of 84 atoms whose images lie 10.3 Å apart. There, at one mean-value k-point, away from Γ, VASP relaxed 14 defect structures with PBEsol, and then, with r²SCAN, the best at each charge that the defect held. A relaxation stops, often at its first step in the second functional, once it is predicted to gain under 4 meV more in the first or 8 meV in the second, and that gain is counted. One that runs out of steps may have up to 50 meV left. The size correction (after Kumagai and Oba) uses a static permittivity of 8.0 to 15.3 by axis.", "Only the nearest neighbours are listed, so longer bonds may be left out.", "The remaining notes are on the crystal's structure and ground state.", "The gap in r²SCAN is typically 20 to 30% too narrow, by our tests."], "caution": "Some of these results are doubtful; see the notes after them.", "structure": {"cell": {"a": 6.955, "b": 7.407, "c": 8.934, "alpha": 76.84, "beta": 80.1, "gamma": 75.66}, "sites": [["Ba", "2i", 0.1027, 0.3834, 0.2434], ["Ba", "2i", 0.3673, 0.8052, 0.4173], ["P", "2i", 0.1381, 0.1213, 0.6463], ["P", "2i", 0.3775, 0.5193, 0.8172], ["Te", "2i", 0.3525, 0.8883, 0.9555], ["O", "2i", 0.0366, 0.7083, 0.3494], ["O", "2i", 0.0687, 0.9352, 0.6745], ["O", "2i", 0.199, 0.5261, 0.94], ["O", "2i", 0.2767, 0.1104, 0.7763], ["O", "2i", 0.2799, 0.149, 0.4942], ["O", "2i", 0.3302, 0.5211, 0.6568], ["O", "2i", 0.3792, 0.0726, 0.0998], ["O", "2i", 0.4476, 0.6544, 0.1439], ["O", "2i", 0.4688, 0.6999, 0.8051]], "relaxed_in": "r²SCAN", "starting_structure": "a calculated one from the Materials Project"}, "values": {"host_band_gap_eV": 5.16, "stable_charges": null, "transition_levels": [{"charges": "+1/-1", "above_valence_band_eV": null, "below_conduction_band_eV": null}, {"charges": "-1/-2", "above_valence_band_eV": 1.63, "below_conduction_band_eV": 3.53}]}, "ground_state": {"method": "r²SCAN", "program": "our DFT code", "energy_above_hull_meV_per_atom": 0, "magnetic_order": "none"}, "notes_on_the_results": {"notes": ["VASP then ran HSE06 on four of the defect's structures and on the perfect cell, with the atoms held. Those are the states that were stable in r²SCAN or might become so, and the hybrid hasn't tested any other charge. The valence-band top is the perfect cell's highest level, moved by r²SCAN's step from its k-point to the true top, and the gap of 5.2 eV is HSE06's by our DFT code. These values leave out spin–orbit coupling, which narrows the ground state's gap by 0.03 eV.", "As the Fermi level rises through the gap, the defect's charge seems to go from +1 to −1, then −2. (+1/−1) isn't settled: at a charge of 0, a further hole may well be held like the one before it, but this method can't show by how much. Whatever that state's energy, the charges +1 and −1 cross 0.88 eV above the valence-band top and 4.29 eV below the conduction-band bottom, so the acceptor level is at least that deep. The charge of +1 may not be stable at all, since the state at a charge of 0 may lie lower. (−1/−2) lies 1.63 eV above the valence-band top and 3.53 eV below the conduction-band bottom.", "Counting from the valence-band top, the study from r²SCAN's energies, in the same gap, has (+1/−1) unsettled at 0.65 eV; (−1/−2) at 2.02 eV. That study's energy at a charge of −1 isn't plain r²SCAN's, whose self-interaction tends to spread a carrier. The trapped hole's energy is taken from its orbital, as calculated in the same structure without that carrier. Not all of that study's levels are settled.", "At a charge of −2, it has 8 O at 2.58 to 3.14 Å, where Te had 5 O at 1.92 to 2.18 Å, and lies 0.8 Å off the site. At a charge of −1, with one unpaired electron and 74% of the atoms' spin on two O and one Te, it has 7 O at 2.58 to 3.05 Å, where Te had 5 O at 1.92 to 2.18 Å (of which 1 O is now 3.35 Å away), and lies 1.0 Å off the site. At a charge of +1, with one unpaired electron and 87% of the atoms' spin on two O, it has 8 O at 2.53 to 3.04 Å, where Te had 5 O at 1.92 to 2.18 Å, and lies 1.4 Å off the site, and one O atom has moved 1.8 Å off its site, and two O have formed a bond of 1.37 Å.", "At a charge of +1, HSE06 leaves a force of 1.5 eV/Å, net of any in the perfect cell, on an atom, so that state might gain up to some tenths of an eV by relaxing. With self-interaction taken out, the study in r²SCAN traps a hole 2.02 eV from the valence-band top, at a charge of −1. Methods can differ by half an eV or more on such a carrier, even on one structure.", "HSE06 often makes so wide a gap too narrow, by a few tenths of an eV or, in the widest, by over 2 eV, so levels may lie further from one edge or both than is given, and one just inside the true gap may be missed."]}, "run_times": {"this_property": ["Our DFT code, r²SCAN single point (28 atoms, 24 k-points): 24 s on 4 vCPUs (AMD EPYC).", "Our DFT code, HSE06 single point with band energies (28 atoms, 18 k-points, bands at 3 k-points): 4.6 min on 16 vCPUs (AMD EPYC).", "Our DFT code, r²SCAN single point with band energies (28 atoms, 48 k-points, bands at 4 k-points): 13 s on 16 vCPUs (AMD EPYC).", "Our DFT code, r²SCAN DFPT Γ-point phonons, permittivity and Born charges with their ground state (28 atoms, 24 k-points, further k-points of its own for the field's response): 83 s on 16 vCPUs (AMD EPYC).", "pydefect, finite-size charge corrections, 28 runs: 2 to 8 s each on 4 vCPUs (AMD EPYC), summing to 72 s.", "Its runs, timed or not, include those on the perfect crystal, and the semilocal search for the defect's structures."]}}